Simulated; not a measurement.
{"formula": "BaBiS2F", "space_group": "P4/nmm", "property": "lattice thermal conductivity", "of": {"temperature_K": 300}, "method": {"name": "harmonic phonons by finite displacements in r²SCAN+rVV10", "program": "Our DFT code for the forces and phonopy 4.13 for the interpolation, with our own scripts for the force constants and sums", "known_error": "In our tests of r²SCAN, 11 of 136 crystals with a measured structure had an imaginary mode, and in 7 crystals whose lowest mode was at 20i to 73i cm⁻¹, VASP's lay within 9 cm⁻¹ of it."}, "notes": ["The vibrations are calculated without spin–orbit coupling, which can shift them with such heavy atoms.", "The remaining notes are on the crystal's structure and ground state.", "The ground state's two gaps alone don't show whether spin–orbit coupling has inverted the bands.", "Without spin–orbit coupling, the gap in r²SCAN+rVV10 of a compound of Pb, Bi or Po can be far wider than the real one, as it is in PbTe and Bi₂Te₃.", "With spin–orbit coupling a gap in r²SCAN+rVV10 is usually too narrow, unless the bands are inverted, so it needn't be nearer the real one than the gap without."], "caution": "Some of these results are doubtful; see the notes after them.", "structure": {"origin_choice": 2, "cell": {"a": 4.143, "c": 14.242}, "sites": [["Ba", "2c", 0.25, 0.25, 0.112], ["Bi", "2c", 0.25, 0.25, 0.6244], ["S", "2c", 0.25, 0.25, 0.3909], ["S", "2c", 0.25, 0.25, 0.7979], ["F", "2a", 0.75, 0.25, 0]], "relaxed_in": "r²SCAN+rVV10", "starting_structure": "a calculated one from the Alexandria database"}, "values": {"conductivity_W_per_m_K": null}, "ground_state": {"method": "r²SCAN+rVV10", "program": "our DFT code", "energy_above_hull_meV_per_atom": 26, "magnetic_order": "none"}, "notes_on_the_results": {"notes": ["No conductivity was calculated, since the Boltzmann equation needs every phonon to be real.", "There are imaginary modes at 6 of the 8 wavevectors that were calculated. The lowest calculated mode is 119i cm⁻¹ at Z. It has 83% of its kinetic energy on S and 17% on Bi, and moves the atoms mostly perpendicular to c. S moves furthest. So the crystal would distort at 0 K, unless zero-point motion prevents it. Heat can make such a structure stable, which harmonic phonons can't show."]}, "run_times": {"this_property": ["Our DFT code, r²SCAN+rVV10 single point (10 atoms, 128 k-points): 8 s on 4 vCPUs (AMD EPYC).", "Our DFT code, r²SCAN+rVV10 single point, 41 runs: from 8 s (10 atoms, 128 k-points) to 85 s (40 atoms, 32 k-points) on 16 vCPUs (AMD EPYC), summing to 17 min.", "Our DFT code, r²SCAN DFPT permittivity and Born charges with their ground state (10 atoms, 128 k-points, 432-point k-mesh for the density and further k-points of its own for the field's response): 33 s on 16 vCPUs (AMD EPYC).", "phonopy, phonon spectrum and thermal properties from given force constants (10 atoms): 3 s on 4 vCPUs (AMD EPYC).", "phonopy, phonon density of states from given force constants (10 atoms): 2 s on 4 vCPUs (AMD EPYC).", "Together these used 4.8 vCPU-hours."]}}